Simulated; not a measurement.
{"title": "H₂O breaking the Si–O back bond of (*O)₂SiF₂, on bare α-quartz SiO₂(0001), closed by siloxane bridges (after 2 HF)", "sort": "cleavage of a back bond", "process": "chemical etching, by neutral molecules or atoms in a vacuum, with no ions, light or solvent", "equation": "(*O)₂SiF₂ + H₂O(g) → (*O)SiF₂(OH) + *OH", "notation": "A star marks an atom that is bound to the rest of the solid, a dot a dangling bond, and (g) one molecule or atom in the gas.", "surface": "bare α-quartz SiO₂(0001), closed by siloxane bridges. The surface had already been through (*O)₄Si + HF(g) → (*O)₃SiF + *OH. Then came (*O)₃SiF + HF(g) → (*O)₂SiF₂ + *OH. Each earlier step gave the lowest such product that a search found, whatever its barrier.", "molecules": ["H₂O, water"], "series": [{"series": "A molecule breaks one of a surface atom's bonds (the proton's relay: none; the surface: bare α-quartz SiO₂(0001), closed by siloxane bridges; the site: 1; the bond: to *O (a back bond); the atom's end groups: F₂; the atom's bonds to the solid: 2; the earlier steps: 2 × HF)", "what_changes": "the etchant", "here": "H₂O"}, {"series": "A molecule breaks one of a surface atom's bonds (the etchant: H₂O; the proton's relay: none; the surface: bare α-quartz SiO₂(0001), closed by siloxane bridges; the site: 1; the atom's end groups at first: none; the kind of bond: one to the solid; the earlier steps' gas: HF)", "what_changes": "the number of earlier steps on that atom", "here": "2, (*O)₂SiF₂, bond to *O (a back bond)"}], "method": {"slab": "The slab was cut from the bulk crystal, with five planes of Si. Its lowest layers are held at the bulk's places, and their cut bonds are capped with OH. Its top was annealed with the learned potential PET-MAD-S 1.6, and r²SCAN+rVV10 then chose among several forms. For this record DFT relaxed all but the 56 held atoms of the slab's 130 (Si₃₅H₁₆O₇₇F₂), in a periodic cell of 12.88 by 12.88 Å at 120° (1.44 nm²) that is 25 Å high.", "dft": "Plane-wave PAW DFT, with a cutoff of 570 eV (around which the plane waves fade out), the Γ point alone, Gaussian smearing of 0.01 eV and a dipole correction. Each gas is one molecule in a box, at the same cutoff. Structures were converged on r²SCAN+rVV10's own forces, to 0.03 eV/Å unless a doubt says otherwise, by our optimiser, in which a learned potential only chooses the next point. Each energy is then a single point with a search for lower electronic states, magnetic ones included. The values in HSE06-D3(BJ), rev-vdW-DF2, RPBE and ωB97M-V are such single points on r²SCAN+rVV10's structures, and not those methods' own minima or saddles. RPBE has no dispersion term, so can put a state that dispersion binds, as it does a large adsorbed molecule, far too high.", "search": "Paths were searched with the potential PET-MAD (PET-MAD-S 1.6, learned from r²SCAN without spin), with D3(BJ) added. From 2 choices of reacting atoms it relaxed 101 poses with the bonds half made, tried to climb from 7 of them to saddles, and drove the bonds from 10 other starts, and found 17 paths, repeats included. 5 of the lowest paths were then tried in DFT. The record gives one that runs downhill from the gas if there is one, and otherwise the lowest, preferring those without side reactions. Each saddle has a negative curvature in DFT, and was followed down on both sides. A lower path, or another reaction altogether, may exist. Any barrier between the gas and the path's start wasn't searched for in DFT. Beside those counts, a second search from 28 new starts, with another learned potential, offered DFT two further paths. The path that is given came from it. The lowest product was also sought by a second search, from new starts.", "clusters": "A value “on a cluster” is the slab's in ωB97M-V, plus the named method's less ωB97M-V's on H10F2O4Si3, which is cut from each structure around the reacting atoms, with H on its 7 cut bonds. A gas is its own cluster. Those runs are the DFT code's, all-electron and scalar-relativistic, with the functionals in x2c-TZVPPall with added diffuse functions, and with no counterpoise correction. CCSD(T) is on restricted Hartree–Fock orbitals, with a frozen core and frozen natural orbitals, in x2c-TZVPPall, and MP2 adds the step to x2c-QZVPPall with diffuse functions, without extrapolating. Whatever the cluster leaves out, such as most of a molecule's binding by dispersion, stays the hybrid's. As a test of the cut, the change from r²SCAN+rVV10 to ωB97M-V in the barrier differs by 0.02 eV between cluster and slab, or 2% of that value. The lowest product has a cluster of its own, around its reacting atoms and any other changed bonds, which is cut from the surface before the step too. No test of that cut is given.", "zero_point_terms": "They are harmonic, from the vibrations of 10 atoms at and around the reacting bonds, with all the others held.", "warnings": "The optimiser's points go through the program's interface for dynamics, which can warn of a trajectory's energy whenever the search jumps to an unrelated structure. A real change of electronic state at a given structure shows against its single point, and is then listed as a doubt."}, "known_errors": ["Where 17 saddles from the same search were set against experiments, mostly for small molecules on silicon and metals, r²SCAN+rVV10's energy from the gas was off by 0.38 eV on average (70% of their mean size), and too low in 16. Against seven measured activation energies of eliminations from silanes, halodisilanes and germanes in the gas, r²SCAN+rVV10 with zero-point terms was off by 0.18 eV on average (8%), and missed our mark on the changes between like reactions (0.28 eV off, or about 100% of their mean size). On those molecules ωB97M-V (7%) and CCSD(T) (5%) met our marks. The highest step of one atom's removal didn't predict the measured activation energies of eight whole etches of Si and SiO₂, and missed our mark. Three of those, all by halogens or their atoms, had a stage for which no path to a stable product was found, and the other five were off by 0.8 eV on average (about 80%).", "In a random 44 steps with a whole barrier, a harder search from another seed moved that by a mean 0.04 eV (3%), and lowered no highest saddle by over 0.05 eV, but in two it found only a barrier 0.3 or 0.5 eV (5 or 48%) higher. Of eight with a partial or stray path, it lowered one by 1.05 eV (75% of those barriers' mean). Of 11 with no barrier, it gave a saddle in one. ", "Energies are electronic ones, extrapolated to no smearing, with no zero-point, thermal or entropy terms and no spin–orbit coupling. They hold for this slab and coverage, and the slab's size wasn't varied for this case.", "A surface that earlier steps prepared may not be in its lowest form. "], "reacting_bonds": {"mechanism_searched": "The reacting Si atom gains OH, and the O atom from which it parts gains H.", "site_and_mechanism": "directly", "bonds_to_form": ["Si64–O131", "O83–H132"], "bonds_to_break": ["O131–H132", "Si64–O83"]}, "outcome": "One saddle was found on the path.", "values": [{"quantity": "barrier", "definition": "The energy of the saddle less that of the adsorbed complex. The path itself starts 0.19 eV above the latter, and no barrier between those two was calculated.", "eV": {"r²SCAN+rVV10": 0.98, "CCSD(T) on a cluster": 1.19, "HSE06-D3(BJ)": 1.03, "rev-vdW-DF2": 0.95, "RPBE": 1.28, "ωB97M-V": 1.09}, "agreement": "The slab's 4 methods with dispersion span 0.14 eV, or 14% of r²SCAN+rVV10's value.", "zero_point_term_to_add_eV": {"r²SCAN+rVV10": -0.05}}, {"quantity": "saddle's energy from the gas", "definition": "The energy of the saddle less that of the reactants apart. It's negative where the saddle lies below the gas's level.", "eV": {"r²SCAN+rVV10": 0.63, "CCSD(T) on a cluster": 0.88, "HSE06-D3(BJ)": 0.76, "rev-vdW-DF2": 0.69, "RPBE": 1.3, "ωB97M-V": 0.76}, "agreement": "The slab's 4 methods with dispersion agree on the sign, and span 0.13 eV, or 21% of r²SCAN+rVV10's value. RPBE, without dispersion, has the same sign as r²SCAN+rVV10.", "zero_point_term_to_add_eV": {"r²SCAN+rVV10": 0.01}}, {"quantity": "reverse barrier", "definition": "The energy of the saddle less that of the path's end.", "eV": {"r²SCAN+rVV10": 0.85, "CCSD(T) on a cluster": 1.07, "HSE06-D3(BJ)": 0.85, "rev-vdW-DF2": 0.84, "RPBE": 1.12, "ωB97M-V": 0.97}, "agreement": "The slab's 4 methods with dispersion span 0.13 eV, or 15% of r²SCAN+rVV10's value.", "zero_point_term_to_add_eV": {"r²SCAN+rVV10": -0.07}}, {"quantity": "adsorption energy", "definition": "The energy of the adsorbed complex less that of the reactants apart. It's negative where the gas binds, before it reacts. Only places near the reacting sites were searched.", "eV": {"CCSD(T) on a cluster": -0.31, "HSE06-D3(BJ)": -0.27, "rev-vdW-DF2": -0.26, "RPBE": 0.02, "ωB97M-V": -0.33}, "zero_point_term_to_add_eV": {"r²SCAN+rVV10": 0.06}}, {"quantity": "reaction energy", "definition": "The energy of the path's end less that of the reactants apart. It's negative where the step releases energy. The product is the minimum in which this path ends, and may not be the lowest.", "eV": {"r²SCAN+rVV10": -0.21, "CCSD(T) on a cluster": -0.19, "HSE06-D3(BJ)": -0.09, "rev-vdW-DF2": -0.14, "RPBE": 0.18, "ωB97M-V": -0.22}, "agreement": "The slab's 4 methods with dispersion agree on the sign, and span 0.13 eV, or 62% of r²SCAN+rVV10's value. RPBE, without dispersion, has the opposite sign to r²SCAN+rVV10.", "zero_point_term_to_add_eV": {"r²SCAN+rVV10": 0.08}}, {"quantity": "reaction energy to the lowest product found", "definition": "The same equation's energy, to the lowest product of a separate search over sites and conformers, which a learned potential proposed and DFT relaxed. No path to that product was calculated. This case's series take this value. Its route or site: directly. In it Si64 is bonded to F129, F127, O131 and O83; O120 is bonded to H132 and Si85; O131 is bonded to H133 and Si64; H132 is bonded to O120.", "eV": {"r²SCAN+rVV10": -0.34, "CCSD(T) on a cluster": -0.31, "HSE06-D3(BJ)": -0.25, "rev-vdW-DF2": -0.32, "RPBE": -0.07, "ωB97M-V": -0.36}, "agreement": "The slab's 4 methods with dispersion agree on the sign, and span 0.11 eV, or 32% of r²SCAN+rVV10's value. RPBE, without dispersion, has the same sign as r²SCAN+rVV10."}], "rate_constants": {"about": "log₁₀ of rates in s⁻¹ over one saddle at one site, by harmonic transition-state theory. Each takes its method's energies, and r²SCAN+rVV10's quantum vibrations of the atoms that the zero-point terms cover, with those under 50 cm⁻¹ raised to that. The spread is that of the methods with dispersion. It isn't the whole error, since tunnelling, other paths, anharmonic motion and the other atoms' entropy are left out. None is given where a barrier is too low for the theory, or from a molecule that the method binds by under 3kT. They haven't been checked against measurements, and aren't rates of growth or etching.", "tables": [{"of": "From the gas over the saddle. It's for a free site and an ideal gas at 1 Torr, and holds while adsorbed molecules mostly desorb again. None is given where they would mostly fill the site.", "rates": [{"celsius": 25, "log10_per_second": {"r²SCAN+rVV10": -9.0, "CCSD(T) on a cluster": -13.2, "HSE06-D3(BJ)": -11.1, "rev-vdW-DF2": -10.0, "RPBE": -20.2, "ωB97M-V": -11.0}, "spread_in_decades": 4.2}, {"celsius": 250, "log10_per_second": {"r²SCAN+rVV10": -4.6, "CCSD(T) on a cluster": -7.0, "HSE06-D3(BJ)": -5.8, "rev-vdW-DF2": -5.2, "RPBE": -11.0, "ωB97M-V": -5.8}, "spread_in_decades": 2.4}, {"celsius": 600, "log10_per_second": {"r²SCAN+rVV10": -2.1, "CCSD(T) on a cluster": -3.6, "HSE06-D3(BJ)": -2.9, "rev-vdW-DF2": -2.5, "RPBE": -6.0, "ωB97M-V": -2.8}, "spread_in_decades": 1.5}]}, {"of": "From the adsorbed complex over the saddle. The molecule can desorb instead, so this doesn't rank gases by how readily they react.", "rates": [{"celsius": 25, "log10_per_second": {"r²SCAN+rVV10": -4.7, "CCSD(T) on a cluster": -8.2, "HSE06-D3(BJ)": -5.5, "rev-vdW-DF2": -4.1, "RPBE": null, "ωB97M-V": -6.5}, "spread_in_decades": 4.1}, {"celsius": 250, "log10_per_second": {"r²SCAN+rVV10": 1.7, "CCSD(T) on a cluster": -0.3, "HSE06-D3(BJ)": 1.2, "rev-vdW-DF2": 2.0, "RPBE": null, "ωB97M-V": 0.6}, "spread_in_decades": 2.3}, {"celsius": 600, "log10_per_second": {"r²SCAN+rVV10": 5.1, "CCSD(T) on a cluster": 3.8, "HSE06-D3(BJ)": null, "rev-vdW-DF2": null, "RPBE": null, "ωB97M-V": 4.4}}]}, {"of": "Backwards from the path's end over the saddle.", "rates": [{"celsius": 25, "log10_per_second": {"r²SCAN+rVV10": -1.3, "CCSD(T) on a cluster": -5.1, "HSE06-D3(BJ)": -1.3, "rev-vdW-DF2": -1.1, "RPBE": -5.8, "ωB97M-V": -3.4}, "spread_in_decades": 4.0}, {"celsius": 250, "log10_per_second": {"r²SCAN+rVV10": 4.2, "CCSD(T) on a cluster": 2.0, "HSE06-D3(BJ)": 4.2, "rev-vdW-DF2": 4.3, "RPBE": 1.6, "ωB97M-V": 3.0}, "spread_in_decades": 2.3}, {"celsius": 600, "log10_per_second": {"r²SCAN+rVV10": 7.1, "CCSD(T) on a cluster": 5.8, "HSE06-D3(BJ)": 7.1, "rev-vdW-DF2": 7.2, "RPBE": 5.6, "ωB97M-V": 6.4}, "spread_in_decades": 1.4}]}]}, "states": {"about": "All of these are r²SCAN+rVV10's, unless a key names another method. An atom's number is its place in the cell, and a bonded neighbour is any atom within about 1.3 times the sum of the covalent radii, which at a saddle can be a mere contact. Energies count from the surface before the step, with any arriving gas far away. An imaginary wavenumber is from DFT's curvature along a direction that the optimiser's model gave, so its size is a lower limit. Stiff vibrations are the harmonic ones above 1300 cm⁻¹, of the atoms around the reacting bonds alone. A slab's gap and edges are those of the whole thin slab at its k-points, surface states and underside included, so they aren't the material's own. Where a molecule has no bound empty level, its LUMO is a state of its box. The dipole is the whole cell's, and is positive where its positive end is on top.", "in_order": [{"state": "the surface before the step", "is": "a minimum", "lengths_Å": {"Si64–O83": 1.61}, "bonded_neighbours_Å": {"Si64": "F129 1.56, F127 1.57, O83 1.61, O120 1.61", "O83": "Si64 1.61, Si90 1.61"}, "bader_charges_e": {"Si64": 3.38, "O83": -1.67}, "gap_eV": {"r²SCAN+rVV10": 6.36, "HSE06-D3(BJ)": 7.53}, "band_edges_from_the_vacuum_eV": {"r²SCAN+rVV10": {"highest_filled": -8.85, "lowest_empty": -2.5}, "HSE06-D3(BJ)": {"highest_filled": -9.77, "lowest_empty": -2.24}}, "dipole_e_Å": -0.56, "angles_deg": {"Si64–O83–Si90": 128}}, {"state": "the arriving gas", "is": "a molecule of H₂O", "lengths_Å": {"O131–H132": 0.96}, "stiff_vibrations_per_cm": [1643, 3811, 3912], "bonded_neighbours_Å": {"O131": "H132 0.96, H133 0.96", "H132": "O131 0.96"}, "bader_charges_e": {"O131": -1.14, "H132": 0.57}, "homo_lumo_gap_eV": {"r²SCAN+rVV10": 7.22, "HSE06-D3(BJ)": 7.97}}, {"state": "the adsorbed complex", "is": "a minimum off the path, the lowest that was found with the gas whole, which may lie at another site", "lengths_Å": {"O131–H132": 0.96, "O131–Si64": 2.93, "O131–Si85": 2.95}, "stiff_vibrations_per_cm": [1628, 3799, 3904], "bonded_neighbours_Å": {"Si64": "F129 1.56, F127 1.58, O83 1.61, O120 1.61", "Si85": "O120 1.59, O77 1.61, O78 1.61, O50 1.67", "O131": "H133 0.96, H132 0.96", "H132": "O131 0.96"}, "bader_charges_e": {"Si64": 3.38, "Si85": 3.35, "O131": -1.16, "H132": 0.59, "sum over the atoms from the gas": 0.02}, "gap_eV": {"r²SCAN+rVV10": 6.17, "HSE06-D3(BJ)": 7.45}, "dipole_e_Å": -0.12}, {"state": "the path's start", "is": "a minimum", "energy_eV": -0.16, "lengths_Å": {"Si64–O131": 2.02, "O83–H132": 2.3, "O131–H132": 0.97, "Si64–O83": 1.68}, "other_bonds_since_the_reactants": "Si64–O71 formed"}, {"state": "the saddle", "is": "a saddle", "energy_eV": 0.63, "lengths_Å": {"Si64–O131": 1.79, "O83–H132": 1.12, "O131–H132": 1.33, "Si64–O83": 1.89}, "angles_deg": {"H132–O131–Si64": 79, "O83–Si64–O131": 73, "O131–H132–O83": 127, "Si64–O83–H132": 79}, "imaginary_wavenumber_per_cm": 762, "stiff_vibrations_per_cm": [2038, 3843], "bonded_neighbours_Å": {"Si64": "F129 1.60, F127 1.61, O120 1.70, O131 1.79, O83 1.89, O71 2.06", "O83": "H132 1.12, Si90 1.61, Si64 1.89", "O131": "H133 0.96, Si64 1.79", "H132": "O83 1.12"}, "bader_charges_e": {"Si64": 3.38, "O83": -1.57, "O131": -1.34, "H132": 0.66, "sum over the atoms from the gas": -0.08}, "gap_eV": {"r²SCAN+rVV10": 6.19, "HSE06-D3(BJ)": 7.4}, "dipole_e_Å": -0.53, "other_bonds_since_the_reactants": "Si64–O71 formed"}, {"state": "the path's end", "is": "a minimum", "energy_eV": -0.21, "lengths_Å": {"Si64–O131": 1.6, "O83–H132": 0.96, "O131–H132": 3.24, "Si64–O83": 2.96}, "stiff_vibrations_per_cm": [3659, 3803], "bonded_neighbours_Å": {"Si64": "F127 1.57, F129 1.58, O131 1.60, O120 1.65", "O83": "H132 0.96, Si90 1.62", "O131": "H133 0.97, Si64 1.60", "H132": "O83 0.96"}, "bader_charges_e": {"Si64": 3.37, "O83": -1.45, "O131": -1.47, "H132": 0.63, "sum over the atoms from the gas": -0.19}, "gap_eV": {"r²SCAN+rVV10": 6.33, "HSE06-D3(BJ)": 7.53}, "dipole_e_Å": -0.62}]}, "structures": {"about": "Positions in Å of the reacting groups and the atoms that hold them, with the vacuum along +z. The minima and saddles are r²SCAN+rVV10's. The slab is periodic in its plane, so two bonded atoms may be printed a cell apart.", "the path's start": "Si64 -1.21 3.32 15.04; O71 -0.50 4.52 13.50; O83 -2.69 3.73 14.35; Si90 -3.80 3.04 13.46; O120 -0.84 2.07 13.97; F127 -1.81 2.51 16.30; F129 0.26 3.57 15.67; O131 -1.52 5.07 15.99; H132 -2.46 5.30 16.01; H133 -1.18 5.01 16.89", "the saddle": "Si64 -1.04 3.35 15.15; O71 -0.49 4.52 13.55; O83 -2.73 3.70 14.38; Si90 -3.86 3.03 13.45; O120 -0.80 2.13 13.99; F127 -1.69 2.43 16.31; F129 0.45 3.51 15.72; O131 -1.59 4.91 15.82; H132 -2.66 4.55 15.11; H133 -1.62 4.91 16.78", "the path's end": "Si64 -1.04 1.99 15.71; O71 -0.19 4.61 13.77; O83 -2.76 3.85 14.17; Si90 -3.93 3.08 13.34; O120 -0.82 1.88 14.08; F127 -2.53 1.67 16.09; F129 -0.18 0.84 16.36; O131 -0.57 3.41 16.27; H132 -2.98 4.71 14.53; H133 -0.27 4.04 15.60"}, "notes_on_the_results": {"doubts": ["Its highest filled level lies at its back."]}, "run_times": ["search for the lowest product with the learned potential PET-MAD and D3(BJ), 3 runs (128 to 133 atoms): 423 to 891 s each on 16 vCPUs (AMD EPYC).", "r²SCAN+rVV10 relaxation, with the learned potential PET-MAD choosing the steps, 18 runs (126 to 133 atoms): 48 to 237 s each on 16 vCPUs (AMD EPYC, AMD EPYC 9755, Intel Xeon, Intel Xeon 6975P-C, Intel Xeon Platinum 8259CL).", "r²SCAN+rVV10 single point, with a search for lower electronic states, 21 runs (126 to 133 atoms): 45 to 181 s each on 16 vCPUs (AMD EPYC, AMD EPYC 9755, Intel Xeon, Intel Xeon 6975P-C, Intel Xeon Platinum 8259CL).", "r²SCAN+rVV10 relaxation of a molecule in the DFT code, with the learned potential PET-MAD choosing the steps, 2 runs (2 to 3 atoms): 11 to 12 s each on 8 vCPUs (AMD EPYC).", "r²SCAN+rVV10 single point of a molecule in the DFT code, with a search for lower electronic states, 2 runs (2 to 3 atoms): 12 to 17 s each on 8 vCPUs (AMD EPYC).", "relaxations with the learned potential PET-MAD and D3(BJ), 2 runs (128 to 130 atoms): 56 to 418 s each on 8 vCPUs (AMD EPYC, Intel Xeon).", "search for the step's paths with the learned potential PET-MAD and D3(BJ) (133 atoms): 2,113 s on 16 vCPUs (AMD EPYC).", "starts for a second search with the learned potential PET-MAD and D3(BJ) (133 atoms): 400 s on 8 vCPUs (AMD EPYC).", "searches for saddles and their ends with a learned potential, and not DFT (133 atoms): 22 s on one shared H100.", "single points on a second search's paths with the learned potential PET-MAD and D3(BJ) (133 atoms): 146 s on 4 vCPUs (Intel Xeon).", "r²SCAN+rVV10 search for saddles and their ends in the DFT code, with the learned potential PET-MAD choosing the steps (133 atoms): 1,044 s on 16 vCPUs (AMD EPYC 9755).", "first guesses at the step's saddles with the learned potential PET-MAD and D3(BJ) (133 atoms): 490 s on 16 vCPUs (AMD EPYC).", "relaxations with a learned potential, and not DFT (133 atoms): 129 s on one shared H100.", "checks of the proposed structures with the learned potential PET-MAD and D3(BJ) (133 atoms): 23 s on 8 vCPUs (AMD EPYC).", "rev-vdW-DF2 single point, with a search for lower electronic states, 2 runs (130 to 133 atoms): 42 to 47 s each on 16 vCPUs (AMD EPYC).", "RPBE single point, with a search for lower electronic states, 2 runs (130 to 133 atoms): 23 to 49 s each on 16 vCPUs (AMD EPYC).", "HSE06-D3(BJ) single point, with a search for lower electronic states, 2 runs (130 to 133 atoms): 17 to 20 s each on one H100.", "ωB97M-V single point, with a search for lower electronic states, 2 runs (130 to 133 atoms): 31 to 33 s each on one H100.", "rev-vdW-DF2 single point of a molecule in the DFT code, with a search for lower electronic states (3 atoms): 13 s on 8 vCPUs (AMD EPYC).", "RPBE single point of a molecule in the DFT code, with a search for lower electronic states (3 atoms): 6 s on 8 vCPUs (AMD EPYC).", "HSE06-D3(BJ) single point of a molecule in the DFT code, with a search for lower electronic states (3 atoms): 12 s on 8 vCPUs (AMD EPYC).", "ωB97M-V single point of a molecule in the DFT code, with a search for lower electronic states (3 atoms): 32 s on 8 vCPUs (AMD EPYC).", "rev-vdW-DF2 single points on 3 structures in the DFT code, with a search for lower electronic states (133 atoms): 154 s on 16 vCPUs (AMD EPYC).", "RPBE single points on 3 structures in the DFT code, with a search for lower electronic states (133 atoms): 100 s on 16 vCPUs (Intel Xeon).", "HSE06-D3(BJ) single points on 3 structures in the DFT code, with a search for lower electronic states (133 atoms): 52 s on one H100.", "ωB97M-V single points on 3 structures in the DFT code, with a search for lower electronic states (133 atoms): 86 s on one H100.", "r²SCAN+rVV10 force constants by finite differences in the DFT code, 4 runs (130 to 133 atoms): 570 to 925 s each on 16 vCPUs (AMD EPYC 9755).", "r²SCAN+rVV10 force constants by finite differences in the DFT code (3 atoms): 34 s on 8 vCPUs (AMD EPYC).", "single points of a molecule or a capped cluster in HSE06-D3(BJ), ωB97M-V, r²SCAN+rVV10, in a triple-zeta basis, in the DFT code, 7 runs (3 to 19 atoms): 4 to 26 s each on 8 vCPUs (AMD EPYC, AMD EPYC 9755, Intel Xeon, Intel Xeon 6975P-C).", "CCSD(T) of a molecule or a capped cluster in a triple-zeta basis, with MP2 in a quadruple-zeta one, in the DFT code, 6 runs (10 to 19 atoms): 40 to 223 s each on 16 vCPUs (AMD EPYC, AMD EPYC 9755, Intel Xeon).", "CCSD(T) of a molecule or a capped cluster in a triple-zeta basis, with MP2 in a quadruple-zeta one, in the DFT code (3 atoms): 4 s on 8 vCPUs (AMD EPYC)."]}